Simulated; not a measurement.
{"formula": "Na3Cu(CO3)(PO4)", "space_group": "P2_1/m", "property": "altermagnetism and spin splitting", "method": {"name": "r²SCAN+U (U = 3 eV on Cu)", "program": "dft", "known_error": "Its classing of a given order agreed with a second analysis for all 137 antiferromagnets in our tests, so it is as sure as the calculated order and structure."}, "notes": ["In the calculated order, spins are opposed in half of the Cu–Cu pairs at 4.77 Å and in half at 4.95 Å. The real crystal's pattern can be another.", "The remaining notes are on the crystal's structure and ground state.", "In our tests on ten oxides and oxychlorides of divalent Cu, the gap in r²SCAN with a U missed measured ones by 0.4 eV on average, and was from 1.0 too narrow to 0.4 too wide.", "r²SCAN+U can choose the wrong magnetic order, or give one to a crystal that really has none."], "structure": {"cell": {"a": 5.124, "b": 6.45, "c": 8.995, "beta": 91.21}, "sites": [["Na", "2e", 0.2237, 0.25, 0.0896], ["Na", "4f", 0.2434, 0.4993, 0.7389], ["Cu", "2e", 0.7727, 0.25, 0.6431], ["C", "2e", 0.7178, 0.25, 0.9404], ["P", "2e", 0.3181, 0.25, 0.4195], ["O", "2e", 0.1845, 0.25, 0.5684], ["O", "2e", 0.4861, 0.25, 0.8864], ["O", "2e", 0.6204, 0.25, 0.4437], ["O", "2e", 0.7628, 0.25, 0.0815], ["O", "2e", 0.9165, 0.25, 0.8523], ["O", "4f", 0.2448, 0.06, 0.3214]], "relaxed_in": "r²SCAN+U (U = 3 eV on Cu)", "starting_structure": "a calculated one from the Materials Project"}, "values": {"is_altermagnet": false, "largest_spin_moment_within_a_sphere_μB": 0.73}, "ground_state": {"method": "r²SCAN+U", "program": "dft", "energy_above_hull_meV_per_atom": 0, "magnetic_order": "antiferromagnetic"}, "notes_on_the_results": {"notes": ["It isn't an altermagnet, since a translation takes one spin's atoms to the other's, which makes the two spins' bands the same at every k-point. None of the orders that were searched is one."]}}